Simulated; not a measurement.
{"formula": "BaAu2Al3", "space_group": "C2/m", "property": "relaxed structure and formation energy", "method": {"name": "r²SCAN", "program": "our DFT code", "known_error": "On alloys and other crystals with few anions or none in our tests, it missed measured formation enthalpies by 0.05 eV per atom and volumes by 1.5% on average. Its competing phases and elements may have used any of our builds. Put on one zero, their energies agreed within 0.13 meV per atom in nine of ten, but about one magnetic run in fifty ended in another state."}, "notes": ["A learned potential took the relaxation's first steps, and DFT finished it. No distortion of lower symmetry was looked for, except any that an order of spins or orbitals brings, so the crystal may be unstable against one.", "The values with spin–orbit coupling rest on a further run, with no atom moved. All the others leave it out. In our tests on six compounds, our DFT code and VASP differed by 0.01 eV per atom on average in the coupling's effect on the formation energy.", "The hull is built from a list of measured and predicted phases of these elements, in the same method. Most of those were relaxed by a learned potential and then loosely by DFT, which in a few left the potential's cell as it was.", "In our tests the cohesive energies of 22 transition metals missed by 0.4 eV per atom on average, and a compound carries its elements' errors in proportion.", "The states at the Fermi level are averaged over about 0.1 eV.", "A label such as Ba1 counts that element's sites, in the structure's order.", "The formation energy is relative to bcc Ba, fcc Au and fcc Al.", "Our list of phases has no other structure of this formula, so none was compared."], "values": {"formation_energy_eV_per_atom": -0.567, "energy_above_hull_meV_per_atom": 43, "cohesive_energy_eV_per_atom": 3.84, "band_gap_eV": 0.0, "states_at_fermi_level_per_eV_per_atom": 0.39, "unenhanced_sommerfeld_coefficient_mJ_per_K2_per_mol_of_atoms": 0.93, "density_g_per_cm3": 7.55, "volume_Å3_per_atom": 22.45, "magnetic_order": "none", "formation_energy_with_spin_orbit_eV_per_atom": -0.594, "band_gap_with_spin_orbit_eV": 0.0, "states_at_fermi_level_with_spin_orbit_per_eV_per_atom": 0.39, "dimensions_of_bonding": 3, "is_polar": false, "nearest_neighbours_Å": {"Au–Al": 2.57, "Ba–Au": 3.43}, "neighbours": {"Ba1 and Ba2": "6 Au at 3.43 to 3.65 Å and 10 Al at 3.51 to 4.09 Å", "Au1": "6 Al (1 at 2.59, 4 at 2.63 and 1 at 2.70 Å) and 3 Ba (2 at 3.56 and 1 at 3.65 Å)", "Au2": "7 Al at 2.57 to 2.78 Å, 1 Au at 3.12 Å and 2 Ba at 3.47 Å", "Au3": "4 Al (1 at 2.57, 2 at 2.61 and 1 at 2.70 Å), 1 Au at 3.12 Å and 4 Ba (2 at 3.43 and 2 at 3.47 Å)", "Al1": "4 Au (2 at 2.70 and 2 at 2.78 Å), 4 Al at 2.81 Å and 4 Ba at 3.77 Å", "Al2": "4 Au (2 at 2.61 and 2 at 2.76 Å), 3 Al (2 at 2.81 and 1 at 2.85 Å) and 2 Ba at 3.51 and 3.67 Å [3 more Al at 3.30 to 3.64 Å]", "Al3": "4 Au (1 at 2.57, 2 at 2.63 and 1 at 2.70 Å), 5 Al (1 at 2.85, 2 at 3.02 and 2 at 3.16 Å) and 2 Ba at 3.65 Å", "Al4": "3 Au (1 at 2.59 and 2 at 2.63 Å), 3 Al (1 at 2.72 and 2 at 2.92 Å) and 5 Ba (2 at 3.69, 1 at 3.77 and 2 at 4.09 Å) [1 more Au at 3.95 Å]", "Al5": "4 Au (1 at 2.57, 1 at 2.62 and 2 at 2.63 Å), 5 Al (1 at 2.72, 2 at 3.02 and 2 at 3.30 Å) and 3 Ba (2 at 3.73 and 1 at 3.76 Å)"}, "lowest_mixture_of_other_formulas": [{"formula": "BaAu2Al4", "space_group": "Pnma", "share_of_atoms": 0.583, "formation_energy_eV_per_atom": -0.553, "structure_is_from": "Alexandria"}, {"formula": "BaAu2Al2", "space_group": "C2/c", "share_of_atoms": 0.417, "formation_energy_eV_per_atom": -0.689, "structure_is_by_analogy": true}], "energy_above_that_mixture_meV_per_atom": 43}, "structure": {"cell": {"a": 17.876, "b": 4.289, "c": 10.769, "beta": 101.79}, "sites": [["Ba", "2a", 0, 0, 0], ["Ba", "4i", 0.1448, 0, 0.7145], ["Au", "4i", 0.2035, 0, 0.1413], ["Au", "4i", 0.3507, 0, 0.5378], ["Au", "4i", 0.5019, 0, 0.2497], ["Al", "2d", 0, 0.5, 0.5], ["Al", "4i", 0.0554, 0, 0.3758], ["Al", "4i", 0.2168, 0, 0.3953], ["Al", "4i", 0.3054, 0, 0.0017], ["Al", "4i", 0.3596, 0, 0.7835]], "relaxed_in": "r²SCAN", "before_relaxation": {"source": "a calculated one from the Alexandria database", "space_group": "C2/m", "cell": {"a": 17.758, "b": 4.34, "c": 10.824, "beta": 102.51}, "sites": [["Ba", "2a", 0, 0, 0], ["Ba", "4i", 0.1488, 0, 0.7116], ["Au", "4i", 0.2006, 0, 0.1351], ["Au", "4i", 0.3505, 0, 0.5382], ["Au", "4i", 0.494, 0, 0.2419], ["Al", "2d", 0, 0.5, 0.5], ["Al", "4i", 0.0529, 0, 0.3712], ["Al", "4i", 0.2144, 0, 0.3896], ["Al", "4i", 0.3126, 0, 0.0116], ["Al", "4i", 0.3629, 0, 0.7864]]}}, "notes_on_the_results": {"notes": ["No lower state came from starting with parallel spins."]}, "run_times": {"relaxation_and_ground_state": ["The learned potential PET-MAD, first guess at the structure, which DFT may not use (18 atoms): 13 s on 4 vCPUs (AMD EPYC).", "Our DFT code, r²SCAN single point (18 atoms, 24 k-points, spin-polarised): 12 s on 4 vCPUs (AMD EPYC).", "Our DFT code, r²SCAN single point, 4 runs (18 atoms): from 10 s (96 k-points, light settings) to 18 s (240 k-points) on 16 vCPUs, summing to 57 s.", "Our DFT code, r²SCAN relaxation (18 atoms, 120 k-points, 5 steps): 29 s on 16 vCPUs (AMD EPYC).", "Our DFT code, r²SCAN single point with band energies (18 atoms, 120 k-points, bands at 168 k-points): 14 s on 16 vCPUs (AMD EPYC).", "Our DFT code, r²SCAN single point with density of states (18 atoms, 60 k-points, 480-point k-mesh for the density of states): 39 s on 16 vCPUs (Intel Xeon).", "Our DFT code, r²SCAN+SOC single point with density of states (18 atoms, 60 k-points, 480-point k-mesh for the density of states): 1.9 min on 16 vCPUs (Intel Xeon).", "Together these used 70 vCPU-minutes."]}}